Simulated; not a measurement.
{"subject": "A step of wet etching: the Si–N bond of Si(NH₂)₃–NHBH₂, attacked in water by F⁻, with 3 further water molecules", "context": "The cluster is a free molecule that stands for one site of SiBN, with no lattice to hold it. The etchant is met in ammonium fluoride and buffered HF. Clusters and etchants are crossed systematically, so this needn't be a workable etch, and one step's rate isn't a film's etch rate.", "cluster_smiles": "B[NH:2][Si:1](N)(N)N", "etchant_smiles": "[F-:3]", "numbered_atoms": "1 is the centre, 2 leaves it, and 3 or an atom like it attacks. Protons on N, O, S and halogens are free to move, so the names are of the starting forms.", "total_charge": -1, "method": {"search": "A learned potential (OrbMol-v2), with a correction for the solvent that we fitted to DFT, searched at random for the complexes, intermediates and saddles, with protons passing directly or by way of the other molecules. It kept only paths on which the named etchant breaks the named bond, though a water may bind the centre too, and which leave the cluster's other bonds whole. So an attack by another of the molecules, on another bond or on a capping group may be faster. Most of that search ran on a quicker network that we taught to copy the potential, which then refined the lowest. All structures are closed shells, so no path by way of radicals, or of the solid's own electrons and holes, was searched.", "structures_and_vibrations": "B3LYP-D4 in PySCF, in a C-PCM continuum of water with SMD's radii (but at least 2 Å for metals), then converged the lowest candidates, followed each saddle downhill to both its ends by relaxations in short steps, and gave the vibrations, by differences of its forces. Its basis is def2-SVP on H to F, and def2-TZVP on heavier atoms without the main groups' f functions, with diffuse functions on N, chalcogens and halogens. Every structure, vibration and energy here is from DFT or beyond. ", "energies": "Final energies are single points by PySCF, in the def2-TZVPD basis with density fitting, in SMD's continuum of water at 25 °C, with SMD18's radii for Br and I and at least 2 Å for each metal. Elements past Kr have def2's scalar-relativistic core potentials, and there is no other relativity, no spin–orbit coupling and no counterpoise correction. The second continuum is C-PCM, with 1.2 times the van der Waals radii (1.32 Å for H, and at least 2.4 Å for metals) and no surface tensions. The values in a vacuum are on the same structures. There most ions with two or more negative charges don't bind their last electrons, which only the basis holds in. CCSD(T) is a composite estimate of its basis limit in a vacuum, with ωB97M-V's solvation energy added: Hartree–Fock in quadruple zeta, MP2's correlation extrapolated from triple and quadruple zeta (both by PySCF), and Psi4's DLPNO-CCSD(T) less its local MP2 in triple zeta, with its normal cut-offs, but for a tight one on pairs and looser ones on triples. The bases are jun-cc-pV(n+d)Z for H, B to F and Al to Cl, cc-pwCVnZ for the d block, and aug-cc-pwCVnZ less its highest diffuse shell for the heavier p block, with core potentials from Cu on. The d block's outer cores and the heavier p block's d shells are correlated, and other cores are frozen. On 14 small reactions of ours, the local approximation was 0.014 eV (0.6% of their mean size) from canonical CCSD(T) on average, and at most 0.04 eV (3%), and bound every complex a little too weakly.", "charges_and_bond_orders": "Charges, Wiberg's bond orders (both in intrinsic atomic orbitals) and frontier levels are ωB97M-V's in SMD. Atoms are numbered by their lines in that point's own structure, and angles are in degrees.", "free_energies": "A free energy adds to each method's energy the zero-point and thermal terms of a rigid rotor and harmonic oscillator, with Grimme's free-rotor entropy for soft modes, at 1 mol/L. Each state is the lowest arrangement that was found for it, with no symmetry number or entropy of conformers, so values are for one bond. Changes of conformer and of hydrogen bonds, the moves of protons away from an intermediate's centre or within the reactants' and products' complexes, and a metal's uptake of water are all taken to be fast.", "barriers_and_rates": "The barrier is the largest rise in free energy along the path, from the separate reactants, their complex, or any intermediate that is reached before that rise's top. B3LYP-D4, with estimated thermal terms, judges which minima off the path are so reached. But where such a minimum seemed deep enough to raise the barrier, and its way in lay within about 30 kJ/mol of that top, ωB97M-V at 25 °C settles it for all methods. Every method's barrier is along the path that is lowest by ωB97M-V, which needn't be its own lowest. Rates are Eyring's, with no tunnelling or recrossing. The continuum is that of pure water at 25 °C at every temperature, which is a rough stand-in for a hot or concentrated bath, and its own entropy is counted in the energy. Bringing molecules together costs a gas's entropy here, so a barrier from the separate reactants probably grows too fast with temperature, by roughly 15 kJ/mol in 100 K, and these rates give no reliable activation energy."}, "known_errors": "These calculations missed their check against measurements, in every method. On 31 measured rates of molecules in water, ωB97M-V's barriers are 13 kJ/mol (17%) off on average, which is over a hundredfold in rate. It orders 49 of 53 clearly different pairs of molecules' rates rightly, but its differences are about as far off as the measured ones are large. Against 19 etch rates of Si, Ge and their compounds, each taken as one site's barrier, it's 27 kJ/mol (30%) off, and orders only 16 of 21 clear pairs rightly, so it doesn't predict selectivities. Its 22 activation energies are 30 kJ/mol (51%) too low on average. No molecule tested an oxidation, fluoride's attack on Si, or any bond of Si or Ge but Si–O, and nothing tested HfO₂, ZrO₂, a low-k film or any III–V compound but AlN. For Si–N bonds, ωB97M-V's barriers are 38 kJ/mol (40%) too low on average against six etch rates of silicon nitride, and they wrongly make it faster than silica in dilute HF. In our own tests, three new searches in place of the one, with an earlier and less thorough way of following them up, moved 102 barriers by 4 kJ/mol (6%) on average, 13 of them by over 10, and by at most 26. Converging and vibrating the structures again in a triple-zeta basis on every atom moved 21 smaller cases' barriers by 1.2 kJ/mol (1.4%) on average, and by at most 4. The forces leave out the grid's response. Adding it, on a finer grid, moved 34 structures' free energies by 0.3 kJ/mol on average (0.4% of a typical barrier), and by at most 3.", "separate_reactants": {"about": "The zero of every level is the cluster alone at 1 mol/L, and the etchant together with its waters at 1 mol/L, each in the continuum.", "cluster": {"centre": "Si3", "centre's_charge": 1.75, "centre's_neighbours": [{"atoms": "Si3–N2", "group": "NH(B), which leaves", "length_ang": 1.76, "bond_order": 0.67, "charge": -0.95, "hydrogen_bonds_accepted": 0}, {"atoms": "Si3–N4", "group": "NH₂", "length_ang": 1.72, "bond_order": 0.81, "charge": -1.06, "hydrogen_bonds_accepted": 0, "angle_from_the_leaving_atom": 102}, {"atoms": "Si3–N5", "group": "NH₂", "length_ang": 1.714, "bond_order": 0.81, "charge": -1.05, "hydrogen_bonds_accepted": 0, "angle_from_the_leaving_atom": 105}, {"atoms": "Si3–N6", "group": "NH₂", "length_ang": 1.712, "bond_order": 0.83, "charge": -1.05, "hydrogen_bonds_accepted": 0, "angle_from_the_leaving_atom": 119}], "highest_filled_eV": -9.312, "lowest_empty_eV": 0.822}, "etchant_with_its_waters": {"molecules": "F⁻ + 3 H₂O", "highest_filled_eV": -11.043, "imaginary_modes_counted_as_real_per_cm": ["44i"]}}, "mechanism": "associative: the centre takes a new group, and the bond breaks afterwards", "lowest_path_found": [{"point": "the reactants' complex", "molecules": "BSiH₉N₄ + F⁻ + 3 H₂O", "free_energy_at_25_C_kJ_per_mol": {"ωB97M-V": 26.0, "PBE0-D3(BJ)": 21.0, "r²SCAN-D4": 19.3, "LC-ωPBE-D3(BJ)": 28.8, "CCSD(T)": 27.7, "ωB97M-V in C-PCM": 34.1}, "energy_without_thermal_terms_by_ωB97M-V_kJ_per_mol": -44.3, "centre": "Si3", "centre's_charge": 1.76, "centre's_neighbours": [{"atoms": "Si3–N2", "group": "NH(B), which leaves", "length_ang": 1.747, "bond_order": 0.69, "charge": -0.95, "hydrogen_bonds_accepted": 0}, {"atoms": "Si3–N4", "group": "NH₂", "length_ang": 1.711, "bond_order": 0.84, "charge": -1.04, "hydrogen_bonds_accepted": 0, "angle_from_the_leaving_atom": 106}, {"atoms": "Si3–N5", "group": "NH₂", "length_ang": 1.736, "bond_order": 0.76, "charge": -1.02, "hydrogen_bonds_accepted": 1, "angle_from_the_leaving_atom": 104}, {"atoms": "Si3–N6", "group": "NH₂", "length_ang": 1.725, "bond_order": 0.8, "charge": -1.02, "hydrogen_bonds_accepted": 1, "angle_from_the_leaving_atom": 113}], "imaginary_modes_counted_as_real_per_cm": ["17i"]}, {"point": "saddle 1", "what": "Between the two ends of its descents, Si3–F7 forms.", "unstable_mode_per_cm": "126i", "that_mode_mostly_changes": ["Si3–F7"], "free_energy_at_25_C_kJ_per_mol": {"ωB97M-V": 68.4, "PBE0-D3(BJ)": 68.4, "r²SCAN-D4": 62.5, "LC-ωPBE-D3(BJ)": 75.0, "CCSD(T)": 73.5, "ωB97M-V in C-PCM": 69.7}, "energy_without_thermal_terms_by_ωB97M-V_kJ_per_mol": -7.1, "centre": "Si3", "centre's_charge": 1.75, "centre's_neighbours": [{"atoms": "Si3–N2", "group": "NH(B), which leaves", "length_ang": 1.781, "bond_order": 0.65, "charge": -0.94, "hydrogen_bonds_accepted": 0}, {"atoms": "Si3–N4", "group": "NH₂", "length_ang": 1.752, "bond_order": 0.74, "charge": -0.99, "hydrogen_bonds_accepted": 1, "angle_from_the_leaving_atom": 102}, {"atoms": "Si3–N5", "group": "NH₂", "length_ang": 1.722, "bond_order": 0.82, "charge": -1.04, "hydrogen_bonds_accepted": 0, "angle_from_the_leaving_atom": 103}, {"atoms": "Si3–N6", "group": "NH₂", "length_ang": 1.743, "bond_order": 0.76, "charge": -1.0, "hydrogen_bonds_accepted": 1, "angle_from_the_leaving_atom": 100}, {"atoms": "Si3–F7", "group": "F", "length_ang": 2.457, "bond_order": 0.14, "charge": -0.77, "hydrogen_bonds_accepted": 1, "angle_from_the_leaving_atom": 178}]}, {"point": "intermediate 1", "what": "an adduct", "molecules": "BSiH₉N₄F⁻ + 3 H₂O", "free_energy_at_25_C_kJ_per_mol": {"ωB97M-V": 40.5, "PBE0-D3(BJ)": 39.3, "r²SCAN-D4": 31.2, "LC-ωPBE-D3(BJ)": 48.9, "CCSD(T)": 39.5, "ωB97M-V in C-PCM": 38.9}, "energy_without_thermal_terms_by_ωB97M-V_kJ_per_mol": -40.1, "centre": "Si3", "centre's_charge": 1.74, "centre's_neighbours": [{"atoms": "Si3–N2", "group": "NH(B), which leaves", "length_ang": 1.865, "bond_order": 0.55, "charge": -0.91, "hydrogen_bonds_accepted": 0}, {"atoms": "Si3–N4", "group": "NH₂", "length_ang": 1.77, "bond_order": 0.7, "charge": -0.99, "hydrogen_bonds_accepted": 1, "angle_from_the_leaving_atom": 94}, {"atoms": "Si3–N5", "group": "NH₂", "length_ang": 1.774, "bond_order": 0.71, "charge": -1.0, "hydrogen_bonds_accepted": 1, "angle_from_the_leaving_atom": 92}, {"atoms": "Si3–N6", "group": "NH₂", "length_ang": 1.743, "bond_order": 0.79, "charge": -1.04, "hydrogen_bonds_accepted": 0, "angle_from_the_leaving_atom": 93}, {"atoms": "Si3–F7", "group": "F", "length_ang": 1.826, "bond_order": 0.39, "charge": -0.66, "hydrogen_bonds_accepted": 1, "angle_from_the_leaving_atom": 178}]}, {"point": "saddle 2", "what": "Between the two ends of its descents, Si3–N2 breaks and H23 moves from O9 to N2.", "unstable_mode_per_cm": "678i", "that_mode_mostly_changes": ["O9–H23", "N2–H23"], "free_energy_at_25_C_kJ_per_mol": {"ωB97M-V": 114.9, "PBE0-D3(BJ)": 109.0, "r²SCAN-D4": 98.9, "LC-ωPBE-D3(BJ)": 119.1, "CCSD(T)": 119.8, "ωB97M-V in C-PCM": 120.9}, "energy_without_thermal_terms_by_ωB97M-V_kJ_per_mol": 44.2, "centre": "Si3", "centre's_charge": 1.77, "centre's_neighbours": [{"atoms": "Si3–N2", "group": "NH₂(B), which leaves", "length_ang": 2.158, "bond_order": 0.3, "charge": -0.87, "hydrogen_bonds_accepted": 0}, {"atoms": "Si3–N4", "group": "NH₂", "length_ang": 1.743, "bond_order": 0.76, "charge": -1.0, "hydrogen_bonds_accepted": 1, "angle_from_the_leaving_atom": 89}, {"atoms": "Si3–N5", "group": "NH₂", "length_ang": 1.75, "bond_order": 0.75, "charge": -1.02, "hydrogen_bonds_accepted": 1, "angle_from_the_leaving_atom": 85}, {"atoms": "Si3–N6", "group": "NH₂", "length_ang": 1.748, "bond_order": 0.76, "charge": -1.02, "hydrogen_bonds_accepted": 1, "angle_from_the_leaving_atom": 87}, {"atoms": "Si3–F7", "group": "F", "length_ang": 1.709, "bond_order": 0.5, "charge": -0.65, "hydrogen_bonds_accepted": 0, "angle_from_the_leaving_atom": 177}], "other_changing_bonds": [{"atoms": "N2–H23", "length_ang": 1.19, "bond_order": 0.52}, {"atoms": "O9–H23", "length_ang": 1.35, "bond_order": 0.32}]}, {"point": "the products' complex", "molecules": "SiH₇N₃OF⁻ + BH₄N + 2 H₂O", "free_energy_at_25_C_kJ_per_mol": {"ωB97M-V": -12.7, "PBE0-D3(BJ)": -9.0, "r²SCAN-D4": -23.2, "LC-ωPBE-D3(BJ)": -5.7, "CCSD(T)": -10.4, "ωB97M-V in C-PCM": -11.0}, "energy_without_thermal_terms_by_ωB97M-V_kJ_per_mol": -78.4, "centre": "Si3", "centre's_charge": 1.77, "centre's_neighbours": [{"atoms": "Si3–N2", "group": "NH₂(B), which leaves", "length_ang": 3.812, "bond_order": 0, "charge": -0.78, "hydrogen_bonds_accepted": 0}, {"atoms": "Si3–N4", "group": "NH₂", "length_ang": 1.75, "bond_order": 0.75, "charge": -1.06, "hydrogen_bonds_accepted": 0}, {"atoms": "Si3–N5", "group": "NH₃", "length_ang": 2.117, "bond_order": 0.33, "charge": -0.76, "hydrogen_bonds_accepted": 0}, {"atoms": "Si3–N6", "group": "NH₂", "length_ang": 1.75, "bond_order": 0.76, "charge": -1.06, "hydrogen_bonds_accepted": 0}, {"atoms": "Si3–F7", "group": "F", "length_ang": 1.738, "bond_order": 0.47, "charge": -0.67, "hydrogen_bonds_accepted": 0}, {"atoms": "Si3–O10", "group": "O", "length_ang": 1.624, "bond_order": 0.84, "charge": -1.05, "hydrogen_bonds_accepted": 3}], "imaginary_modes_counted_as_real_per_cm": ["33i", "25i"]}], "barrier": {"at_25_C_kJ_per_mol": {"ωB97M-V": 114.9, "PBE0-D3(BJ)": 109.0, "r²SCAN-D4": 98.9, "LC-ωPBE-D3(BJ)": 119.1, "CCSD(T)": 119.8, "ωB97M-V in C-PCM": 120.9}, "range_over_the_methods_kJ_per_mol": 22.0, "that_range_as_percent_of_ωB97M-V's_barrier": 19, "by_ωB97M-V_it_runs": "from the separate reactants to saddle 2", "its_parts_by_ωB97M-V_kJ_per_mol": {"energy_in_a_vacuum": -7.3, "the_continuum": 51.6, "zero_point_energy": 7.3, "thermal_enthalpy": -7.6, "minus_T_times_entropy": 70.9}, "the_same_rise_by_the_structures'_B3LYP-D4_kJ_per_mol": 129.4}, "rates": [{"celsius": 25, "barrier_by_ωB97M-V_kJ_per_mol": 114.9, "log10_of_the_rate_per_second_with_1_mol_per_L_of_etchant": {"ωB97M-V": -7.3, "PBE0-D3(BJ)": -6.3, "r²SCAN-D4": -4.5, "LC-ωPBE-D3(BJ)": -8.1, "CCSD(T)": -8.2, "ωB97M-V in C-PCM": -8.4}, "log10_of_the_dilute_rate_constant_from_the_separate_reactants_by_ωB97M-V_L_per_mol_s": -7.3}, {"celsius": 80, "barrier_by_ωB97M-V_kJ_per_mol": 127.4, "log10_of_the_rate_per_second_with_1_mol_per_L_of_etchant": {"ωB97M-V": -6.0, "PBE0-D3(BJ)": -5.1, "r²SCAN-D4": -3.6, "LC-ωPBE-D3(BJ)": -6.6, "CCSD(T)": -6.7, "ωB97M-V in C-PCM": -6.9}}], "other_minima": [{"point": "intermediate 2", "what": "an adduct", "molecules": "BSiH₁₁N₄O + F⁻ + 2 H₂O", "free_energy_at_25_C_kJ_per_mol": {"ωB97M-V": 9.9, "PBE0-D3(BJ)": 11.1, "r²SCAN-D4": 1.7, "LC-ωPBE-D3(BJ)": 14.2, "CCSD(T)": 11.5, "ωB97M-V in C-PCM": 14.2}, "energy_without_thermal_terms_by_ωB97M-V_kJ_per_mol": -70.1, "centre": "Si3", "centre's_charge": 1.72, "centre's_neighbours": [{"atoms": "Si3–N2", "group": "NH(B), which leaves", "length_ang": 1.83, "bond_order": 0.59, "charge": -0.92, "hydrogen_bonds_accepted": 0}, {"atoms": "Si3–N4", "group": "NH₃", "length_ang": 2.151, "bond_order": 0.33, "charge": -0.77, "hydrogen_bonds_accepted": 0, "angle_from_the_leaving_atom": 178}, {"atoms": "Si3–N5", "group": "NH₂", "length_ang": 1.731, "bond_order": 0.81, "charge": -1.04, "hydrogen_bonds_accepted": 0, "angle_from_the_leaving_atom": 96}, {"atoms": "Si3–N6", "group": "NH₂", "length_ang": 1.76, "bond_order": 0.72, "charge": -1.01, "hydrogen_bonds_accepted": 1, "angle_from_the_leaving_atom": 97}, {"atoms": "Si3–O10", "group": "OH", "length_ang": 1.678, "bond_order": 0.7, "charge": -0.96, "hydrogen_bonds_accepted": 0, "angle_from_the_leaving_atom": 92}], "imaginary_modes_counted_as_real_per_cm": ["28i"]}], "net_reaction": {"about": "That bond's reaction with the neutral reagent, between separate molecules in the continuum with no explicit water, each at 1 mol/L but for water, which is pure. Against eight measured equilibria, ωB97M-V's net reactions are 28 kJ/mol (109%) too favourable for the four in which HF replaces a borate's OH, and 6 (47%) off on average for the rest. Against the NBS tables (Wagman et al., J. Phys. Chem. Ref. Data 11, Suppl. 2, 1982), ωB97M-V in SMD hydrates a lone HF 14 kJ/mol (43%) too weakly, and a water 4 kJ/mol (16%) too strongly, which by itself makes the side with HF too high.", "smiles": "BN[Si](N)(N)N + F >> BN + N[Si](N)(N)F", "free_energy_at_25_C_kJ_per_mol": {"ωB97M-V": -103.5, "PBE0-D3(BJ)": -99.4, "r²SCAN-D4": -107.2, "LC-ωPBE-D3(BJ)": -101.6, "CCSD(T)": -100.2, "ωB97M-V in C-PCM": -104.1}, "energy_without_thermal_terms_by_ωB97M-V_kJ_per_mol": -95.3}, "other_saddles_or_held_points": {"about": "These are the structures' own B3LYP-D4 energies, with no thermal terms, above the reactants' complex. None is on the paths above.", "list": [{"between": ["intermediate 2", "an adduct"], "is_a_saddle": true, "energy_kJ_per_mol": 78.5, "changing_bonds_ang": ["Si–F 2.37"]}, {"between": ["the reactants' complex", "intermediate 2"], "is_a_saddle": true, "energy_kJ_per_mol": 81.0, "changing_bonds_ang": ["Si–O 2.67"]}, {"between": ["intermediate 2", "an adduct"], "is_a_saddle": true, "energy_kJ_per_mol": 91.7, "changing_bonds_ang": ["Si–F 2.52"]}, {"between": ["the products' complex", "an adduct"], "is_a_saddle": true, "energy_kJ_per_mol": 109.8, "changing_bonds_ang": ["N–Si 2.69", "N–H 1.86", "Si–N 2.01"]}, {"between": ["the products' complex", "an adduct"], "is_a_saddle": true, "energy_kJ_per_mol": 113.8, "changing_bonds_ang": ["N–Si 2.78", "N–H 1.87"]}]}, "starts_in_the_search": 7494, "series": ["Si(NH₂)₃ bound to N, in which what changes is the group that leaves", "Si(NH₂)₃–NHBH₂ with each etchant"], "structures_ang": {"the separate cluster": ["B -1.792 -0.699 -1.398", "N -0.487 -0.235 -1.204", "Si 0.379 0.171 0.274", "N 2.017 0.175 -0.251", "N -0.221 -0.926 1.448", "N 0.152 1.717 0.974", "H -2.210 -0.870 -2.523", "H -2.507 -0.931 -0.450", "H 0.040 -0.042 -2.057", "H 2.358 -0.573 -0.852", "H 2.746 0.465 0.398", "H -0.386 -1.901 1.210", "H 0.069 -0.834 2.419", "H 0.546 2.546 0.536", "H -0.705 1.938 1.475"], "the reactants' complex": ["B 0.848 0.294 -2.188", "N 0.323 0.052 -0.916", "Si -0.692 -1.244 -0.331", "N -1.198 -2.119 -1.711", "N 0.249 -1.999 0.918", "N -2.101 -0.685 0.493", "F 0.850 2.105 1.155", "O 0.918 0.068 2.829", "O -1.773 2.196 0.904", "O 2.829 2.922 -0.299", "H 1.551 1.263 -2.381", "H 0.616 -0.455 -3.110", "H 0.575 0.741 -0.193", "H -0.559 -2.285 -2.484", "H -1.830 -2.909 -1.590", "H -0.196 -2.759 1.434", "H 1.192 -2.291 0.658", "H -2.998 -0.728 0.011", "H -2.220 -0.919 1.477", "H 0.918 0.861 2.233", "H 0.676 -0.674 2.223", "H -1.941 1.240 0.740", "H -0.787 2.235 1.005", "H 2.066 2.614 0.269", "H 2.683 2.475 -1.146"], "saddle 1": ["B 1.257 -2.806 1.323", "N 0.446 -2.067 0.464", "Si 0.778 -0.513 -0.340", "N 0.546 0.639 0.960", "N 2.368 -0.736 -0.961", "N -0.534 -0.492 -1.487", "F 1.152 1.648 -1.449", "O -0.894 3.173 -1.165", "O -3.049 -0.340 -0.239", "O -1.926 1.813 1.176", "H 2.377 -2.418 1.580", "H 0.852 -3.835 1.821", "H -0.491 -2.440 0.307", "H 1.062 1.506 0.812", "H 0.791 0.262 1.876", "H 2.985 -1.388 -0.482", "H 2.867 0.098 -1.257", "H -2.171 -0.429 -0.703", "H -0.601 -1.347 -2.041", "H -0.090 2.580 -1.278", "H -1.333 2.827 -0.364", "H -0.487 0.299 -2.128", "H -1.033 1.343 1.153", "H -2.882 0.410 0.368", "H -1.991 2.215 2.055"], "intermediate 1": ["B 1.206 -0.840 2.542", "N -0.020 -0.723 1.907", "Si -0.767 0.416 0.633", "N 0.794 1.127 0.194", "N -1.342 -0.948 -0.346", "N -1.841 1.155 1.789", "F -1.516 1.491 -0.639", "O -0.796 1.113 -3.227", "O 2.501 -0.287 -1.418", "O 0.247 -1.441 -2.571", "H 2.135 -0.102 2.277", "H 1.386 -1.693 3.393", "H -0.710 -1.399 2.242", "H 1.453 1.193 0.969", "H 0.725 2.043 -0.247", "H -1.436 -1.838 0.141", "H -2.203 -0.770 -0.862", "H -2.357 1.998 1.554", "H -1.644 1.096 2.783", "H -1.078 1.308 -2.306", "H -0.399 0.218 -3.148", "H 2.985 -0.877 -0.821", "H 1.857 0.216 -0.820", "H -0.315 -1.315 -1.748", "H 1.134 -1.140 -2.271"], "saddle 2": ["B -1.348 1.189 1.537", "N -0.679 0.052 1.008", "Si -0.055 0.121 -1.056", "N 0.774 1.619 -0.729", "N 0.730 -1.406 -0.724", "N -1.751 0.034 -1.474", "F 0.425 0.097 -2.697", "O -1.681 -2.871 -1.174", "O 1.477 -0.587 2.185", "O 3.144 0.911 0.745", "H -2.540 1.181 1.748", "H -0.711 2.192 1.770", "H -1.269 -0.784 1.012", "H 0.996 2.179 -1.551", "H 0.429 2.226 0.011", "H 1.438 -1.671 -1.407", "H 1.101 -1.557 0.213", "H -1.981 0.283 -2.434", "H -2.457 0.404 -0.844", "H -2.033 -1.971 -1.358", "H -0.746 -2.622 -0.966", "H 1.350 -0.373 3.121", "H 0.341 -0.203 1.565", "H 2.608 0.342 1.372", "H 2.437 1.216 0.127"], "the products' complex": ["B 0.964 1.929 2.275", "N 1.654 0.999 1.518", "Si -0.726 -1.187 -0.504", "N -1.054 -1.688 1.141", "N -1.821 0.556 -0.010", "N -1.961 -1.450 -1.715", "F -0.009 -2.730 -0.859", "O 2.910 -1.278 -1.177", "O 0.455 2.113 -1.821", "O 0.569 -0.262 -0.830", "H 1.491 2.457 3.231", "H -0.176 2.217 1.977", "H 2.611 0.729 1.731", "H -0.515 -2.475 1.496", "H 0.485 1.172 -1.421", "H -1.849 1.202 -0.801", "H -2.788 0.378 0.272", "H -1.762 -2.140 -2.435", "H -2.476 -0.670 -2.114", "H 1.958 -0.924 -1.043", "H 2.818 -2.241 -1.177", "H 0.510 2.705 -1.057", "H -1.175 -0.997 1.876", "H -1.372 1.067 0.755", "H 1.257 0.518 0.693"], "intermediate 2": ["B 0.779 3.102 -1.663", "N 1.100 1.860 -1.136", "Si 0.127 0.742 -0.064", "N -0.960 -0.608 1.212", "N 0.012 1.836 1.272", "N -1.186 0.455 -1.200", "F 0.453 -2.909 0.131", "O -0.819 -2.237 -2.110", "O 1.081 -3.262 2.621", "O 1.333 -0.425 -0.063", "H 1.564 3.706 -2.369", "H -0.302 3.607 -1.426", "H 2.019 1.496 -1.383", "H 1.052 -1.366 0.052", "H -0.909 -1.563 0.839", "H -0.628 1.721 2.052", "H 0.288 2.806 1.153", "H -1.238 1.109 -1.980", "H -2.126 0.313 -0.833", "H -0.952 -1.281 -1.884", "H 0.842 -3.129 1.661", "H -0.346 -2.584 -1.314", "H -1.946 -0.370 1.346", "H 1.298 -2.375 2.944", "H -0.536 -0.645 2.142"]}, "run_times": ["search by a learned potential (OrbMol-v2) plus a model of solvation (25 atoms): 742 s on 32 vCPUs (AMD EPYC).", "convergence of saddles, with the descents to their ends, by B3LYP-D4 in C-PCM water, in PySCF, 7 runs (25 atoms): 397 to 863 s each on 8 vCPUs (AMD EPYC).", "relaxation of the lowest candidates by B3LYP-D4 in C-PCM water, in PySCF, 4 runs (25 atoms): 281 to 533 s each on 8 vCPUs (AMD EPYC).", "vibrations by B3LYP-D4 in C-PCM water, in PySCF, 6 runs (25 atoms): 473 to 539 s each on 16 vCPUs (AMD EPYC).", "search by a learned potential (OrbMol-v2) plus a model of solvation, 3 runs (10 to 15 atoms): 122 to 170 s each on 16 vCPUs (AMD EPYC, Intel Xeon).", "relaxation of the lowest candidates by B3LYP-D4 in C-PCM water, in PySCF, 5 runs (2 to 15 atoms): 12 to 173 s each on 4 vCPUs (AMD EPYC, Intel Xeon).", "vibrations by B3LYP-D4 in C-PCM water, in PySCF, 5 runs (2 to 15 atoms): 7 to 346 s each on 4 vCPUs (AMD EPYC, Intel Xeon).", "search by a learned potential (OrbMol-v2) plus a model of solvation, 2 runs (2 to 6 atoms): 11 to 15 s each on 4 vCPUs (AMD EPYC, Intel Xeon).", "def2-TZVPD single points in PySCF, in four functionals in SMD water, and in ωB97M-V also in C-PCM and a vacuum, 11 runs (2 to 25 atoms): 11 to 811 s each on 4 vCPUs (AMD EPYC, Intel Xeon)."]}